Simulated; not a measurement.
{"formula": "YMnO3", "space_group": "P6_3/mmc", "property": "surface energy and band edges", "of": {"face": "(1 1 -2 0)", "termination": "YMnO3, with YMnO3 at 1.80 Å beneath it as cut"}, "method": {"name": "r²SCAN+U (U = 1.7 eV on Mn) on a slab", "program": "dft", "known_error": "Magnets with a gap are untested, and on ten faces of other crystals ionisation energies were on average 0.8 eV too low in r²SCAN and 0.4 eV off in HSE06, and up to 1.7 and 1.1 too low. No slab in those tests had a U."}, "notes": ["The slab was started in the crystal's magnetic order, and no other was tried at the face.", "The moments are sizes, for each element's outermost atoms, however deep those lie. Each is within a sphere whose radius is about 0.4 of its atom's shortest bond, so a change in that bond at the face changes the value by that alone.", "The cut breaks 11.5 Y–O (2.28 Å) and 5.7 Mn–O (2.07 Å) bonds per nm², for the two new faces together.", "In the slab's middle, the orbitals that have a U started from the crystal's own filling. Near its faces they went on from a thinner slab's, which had started from that too. The free atoms were slightly shaken. The outer ions' other fillings weren't searched, and one may lie lower.", "The slab is bare and stoichiometric. A learned potential (PET-OMat) chose its cut and starting positions, from which r²SCAN+U relaxed it, with its middle held. A reconstruction may have been missed.", "The remaining notes are on the crystal's structure and ground state.", "A real form can lie above another if it is made at high pressure or temperature. DFT can also misrank two forms, as r²SCAN puts rutile above anatase, and hcp Co above bcc.", "In our tests on oxides, the gap in r²SCAN with a U missed measured ones by 0.5 eV on average, and was about as often too wide as too narrow.", "r²SCAN+U can choose the wrong magnetic order, or give one to a crystal that really has none."], "caution": "Some of these results are doubtful; see the notes after them.", "values": {"surface_energy_J_per_m2": null, "ionisation_energy_eV": 4.7, "electron_affinity_eV": 3.57, "gap_at_face_eV": 1.13, "tensile_surface_stress_averaged_over_directions_N_per_m": -0.3, "outer_atoms_move_out_from_slab_middle_A": {"Y": -0.11, "Mn": -0.38, "O": {"least": -0.14, "greatest": 0.0}}, "moment_within_spheres_of_topmost_atoms_μB": {"Mn": 3.15}, "their_moment_within_spheres_in_the_crystal_μB": {"Mn": 3.24}}, "structure": {"cell": {"a": 3.582, "c": 11.252}, "sites": [["Y", "2a", 0, 0, 0], ["Mn", "2c", "1/3", "2/3", 0.25], ["O", "2b", 0, 0, 0.25], ["O", "4f", "1/3", "2/3", 0.0846]], "relaxed_in": "r²SCAN+U (U = 1.7 eV on Mn)", "starting_structure": "a calculated one from the Materials Project", "slab": {"atoms": 100, "thickness_A": 18.0, "surface_cell": {"a": 6.19, "b": 11.25, "gamma": 90.0}}}, "ground_state": {"method": "r²SCAN+U", "program": "dft", "energy_above_hull_meV_per_atom": 22, "magnetic_order": "antiferromagnetic"}, "notes_on_the_results": {"notes": ["Relaxed in a learned potential, the crystal would itself distort in this face's cell. That may have lowered the surface energy by up to 0.13 J/m², so it isn't given as a value. The slab's free planes may have distorted too, so its other values are less sure.", "A calculation of the band edges in HSE06 failed.", "The surface stress isn't converged with thickness: a thinner slab gives -0.1 N/m.", "The remaining notes are on the crystal's structure and ground state.", "The crystal lies 22 meV per atom above another structure of this formula, a measured one (COD 2011820) in space group P6_3cm.", "In its magnetic order, a distortion strains the crystal by up to 0.3%, which is averaged out in the structure that is given."]}, "run_times": {"this_property": ["The learned potential PET-OMat, first guess at the structure, which DFT may not use (20 atoms): 9 s on 4 vCPUs (AMD EPYC).", "The learned potential PET-OMat, screening and relaxations of candidate slabs, 4 runs: from 62 s (at most 96 atoms, 1 face) to 8.5 min (at most 200 atoms, 6 faces) on 16 vCPUs (AMD EPYC), summing to 15 min.", "r²SCAN+U relaxation in a fixed cell, 10 runs (spin-polarised): from 30 s (20 atoms, 48 k-points, 6 steps) to 4.2 min (120 atoms, 6 k-points, cell with vacuum, 6 steps) on 16 vCPUs (AMD EPYC), summing to 16 min.", "r²SCAN+U single point, 3 runs (20 atoms, spin-polarised): from 26 s (56 k-points) to 33 s (54 k-points) on 4 vCPUs (AMD EPYC), summing to 87 s.", "r²SCAN+U single point, 12 runs (spin-polarised): from 19 s (20 atoms, 144 k-points) to 6.2 min (120 atoms, 6 k-points, cell with vacuum) on 16 vCPUs (AMD EPYC), summing to 19 min.", "r²SCAN+U single point (120 atoms, 40 k-points, spin-polarised, cell with vacuum): 15 min on 32 vCPUs (AMD EPYC).", "r²SCAN+U single point with band energies, 3 runs (spin-polarised, cell with vacuum): from 3.2 min (60 atoms, 24 k-points, bands at 29 k-points) to 6.1 min (120 atoms, 6 k-points, bands at 17 k-points) on 16 vCPUs (AMD EPYC), summing to 14 min.", "r²SCAN+U single point with band energies (20 atoms, 30 k-points, bands at 1 k-point, spin-polarised): 20 s on 4 vCPUs (AMD EPYC).", "HSE06 single point with band energies (20 atoms, 30 k-points, bands at 1 k-point, spin-polarised): 42 s on 16 vCPUs (AMD EPYC).", "HSE06 single point (40 atoms, 10 k-points, spin-polarised, cell with vacuum): 80 min on 16 vCPUs (AMD EPYC).", "HSE06 single point (80 atoms, 4 k-points, spin-polarised, cell with vacuum): 89 min on 32 vCPUs (AMD EPYC).", "HSE06 single point, unfinished (60 atoms, 4 k-points, spin-polarised, cell with vacuum): 6.7 h on 16 vCPUs (AMD EPYC).", "Together these used 201 vCPU-hours.", "These runs were for 4 cuts of its faces together."]}}